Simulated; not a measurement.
{"formula": "B4C", "space_group": "Cm", "property": "a dopant's or impurity's charge states, levels and formation energy", "of": {"defect": "interstitial Co"}, "series": ["Guests between the atoms in B4C (Cm)", "Co between the atoms in different crystals"], "results": {"r²SCAN": {"method": {"name": "r²SCAN supercell at one k-point, searched from several starting structures in PBEsol, corrected for its size, and set against HSE06's band edges, with the energies of the states that are stable or nearly so from a larger supercell of 315 atoms", "program": "VASP 6.6.1 for the supercells and the alignment of the band edges, and our DFT code for the host's permittivities, gap in HSE06 and competing phases, with our own scripts for the search, the relaxations and the size correction", "known_error": "As it's run here, against 10 measured levels of interstitials (all in Si or Ge), this method was 0.08 eV off on average, or 7% of the gap (18% at worst), where guessing mid-gap is 27% off. Any that it didn't find in the gap (2) count as at its edge. That passed our mark. The tests of the method as it's run here weren't blind: the calculation, and our rules for which values count, were refined after results on those cases had been seen, though nothing was fitted to them. Formation energies were checked only for 8 interstitial 3d metals in Si, and were 0.43 eV (16%) from measured ones on average, and mostly too low.", "formation_energies": "They are VASP's, all lowered by 0.05 eV, which is our DFT code's difference from it on single points at a charge of 0, each with its own elements. That is because VASP's PAW files here are lighter."}, "values": {"host_band_gap_in_HSE06_eV": 3.8, "stable_charges": [2, 1, 0, -1], "transition_levels": [{"charges": "+2/+1", "above_valence_band_eV": 0.52, "below_conduction_band_eV": 3.28}, {"charges": "+1/0", "above_valence_band_eV": 1.58, "below_conduction_band_eV": 2.22}, {"charges": "0/-1", "above_valence_band_eV": 2.45, "below_conduction_band_eV": 1.34}], "formation_energy_with_fermi_level_at_valence_band_top_eV": {"+2": 1.63, "+1": 2.15, "0": 3.72, "-1": 6.18}, "formation_energy_with_fermi_level_in_mid_gap_eV": 3.72, "growth_for_these_energies": {"favours_the_defect": "most", "chemical_potentials_from_elements_at_0_K_eV": {"Co": -0.45}, "in_equilibrium_with": ["elemental C", "solid CoB from the Materials Project"]}, "unpaired_electrons": {"+2": 3, "+1": 2, "0": 1, "-1": 0}}, "bader_charges": {"method": "Bader's partition of r²SCAN's density in our DFT code, on VASP's structures and spins, in units of e. They are usually much smaller than formal charges.", "by_the_cell's_charge": {"+2": {"guest": 0.74, "nearest_neighbours": [{"element": "B", "count": 9, "mean_charge": 0.43, "in_the_perfect_crystal": 0.6}, {"element": "C", "count": 2, "mean_charge": -2.56, "in_the_perfect_crystal": -2.64}]}, "+1": {"guest": 0.49, "nearest_neighbours": [{"element": "B", "count": 9, "mean_charge": 0.45, "in_the_perfect_crystal": 0.6}, {"element": "C", "count": 2, "mean_charge": -2.57, "in_the_perfect_crystal": -2.64}]}, "0": {"guest": 0.2, "nearest_neighbours": [{"element": "B", "count": 9, "mean_charge": 0.46, "in_the_perfect_crystal": 0.6}, {"element": "C", "count": 2, "mean_charge": -2.57, "in_the_perfect_crystal": -2.64}]}, "−1": {"guest": 0.07, "nearest_neighbours": [{"element": "B", "count": 9, "mean_charge": 0.49, "in_the_perfect_crystal": 0.6}, {"element": "C", "count": 2, "mean_charge": -2.58, "in_the_perfect_crystal": -2.64}]}}}, "second_code": {"method": "Our DFT code repeated the stable states in r²SCAN as single points on VASP's structures and spins, with its own PAW files and its own energies of the elements. It then searched each for a lower electronic state, with the spin free and the atoms held. The structures, the band edges, any change in a larger supercell and any hydrogen-like estimate are taken from the first calculation, so those aren't checked.", "levels_above_valence_band": {"(+2/+1)": {"VASP_eV": 0.52, "dft_eV": 0.52, "difference_as_percent_of_the_gap": 0.2}, "(+1/0)": {"VASP_eV": 1.58, "dft_eV": 1.57, "difference_as_percent_of_the_gap": -0.1}, "(0/−1)": {"VASP_eV": 2.45, "dft_eV": 2.46, "difference_as_percent_of_the_gap": 0.1}}, "formation_energy_from_the_elements_in_mid_gap": {"VASP_eV": 3.33, "dft_eV": 3.28, "difference_as_percent": -1.5}, "search_by_charge": {"+2": "It found no state more than 0.05 eV lower.", "+1": "It found no state more than 0.05 eV lower.", "0": "It found no state more than 0.05 eV lower.", "−1": "It found no state more than 0.05 eV lower."}}, "g0w0": {"method": "Our DFT code ran G₀W₀ from r²SCAN, without spin–orbit coupling, on the host's own cell, with a k-mesh of 4×4×4, and on the defect's closed shells, with the supercell's 120 sites and one k-point. A closed shell's quasiparticle gives the level with the atoms held, and our own code corrects that for the cell's size, taking its charge as a point. VASP's energy of the relaxation that follows is added where an electron leaves, and subtracted where one arrives. A level that takes several electrons at once is the mean of its steps. These levels weren't converged in the cell's size or checked against measurements, and a d or f level can depend strongly on the functional from which G₀W₀ starts.", "host's_gap_eV": 4.06, "levels": {"(0/−1)": {"r²SCAN's_level_as_percent_of_HSE06's_gap": 65, "G₀W₀'s_level_above_its_valence_band_eV": 2.53, "as_percent_of_its_gap": 62, "steps": [{"from_charge": -1, "to_charge": 0, "G₀W₀'s_level_with_the_atoms_held_eV": 2.28, "r²SCAN's_relaxation_energy_eV": 0.26, "change_in_a_larger_supercell_eV": -0.01}]}}}}, "HSE06": {"method": {"name": "HSE06 supercell at one k-point, with the atoms relaxed from where r²SCAN left them after a search in PBEsol, and corrected for its size, with r²SCAN's changes of energy in a larger supercell of 315 atoms", "program": "Our DFT code, after the semilocal runs in VASP 6.6.1, with our own scripts for the search, the relaxations and the size correction", "known_error": "As it's run here, against 9 measured levels of interstitials (all in Si or Ge), this method was 0.13 eV off on average, or 12% of the gap (28% at worst), where guessing mid-gap is 26% off. Any that it didn't find in the gap (2) count as at its edge. That missed our pass mark, since it lacked over a fifth of the levels. It gave no value for 1 more. The tests of the method as it's run here weren't blind: the calculation, and our rules for which values count, were refined after results on those cases had been seen, though nothing was fitted to them."}, "values": {"host_band_gap_eV": 3.81, "stable_charges": [2, 1, 0, -1], "transition_levels": [{"charges": "+2/+1", "above_valence_band_eV": 0.6, "below_conduction_band_eV": 3.21}, {"charges": "+1/0", "above_valence_band_eV": 1.71, "below_conduction_band_eV": 2.1}, {"charges": "0/-1", "above_valence_band_eV": 2.71, "below_conduction_band_eV": 1.1}], "capture_of_a_carrier": {"charge_before": 1, "captures": "electron", "zero_phonon_line_eV": 2.1, "relaxation_energy_eV": 0.4, "mean_phonon_energy_meV": 69, "huang_rhys_factor": 5.7, "classical_barrier_to_nonradiative_capture_eV": 1.82, "emission_peak_if_radiative_eV": 1.7, "emission_width_at_300_K_eV": 0.42}}}, "DD-RSH-CAM": {"method": {"name": "DD-RSH-CAM supercell at one k-point, with the atoms relaxed from where r²SCAN left them after a search in PBEsol, and corrected for its size, with r²SCAN's changes of energy in a larger supercell of 315 atoms", "program": "Our DFT code, after the semilocal runs in VASP 6.6.1, with our own scripts for the search, the relaxations and the size correction", "known_error": "As it's run here, against 9 measured levels of interstitials (all in Si or Ge), this method was 0.23 eV off on average, or 20% of the gap (54% at worst), and mostly too high, where guessing mid-gap is 26% off. Any that it didn't find in the gap (2) count as at its edge. That missed our pass mark, since it lacked over a fifth of the levels. It gave no value for 1 more. The tests of the method as it's run here weren't blind: the calculation, and our rules for which values count, were refined after results on those cases had been seen, though nothing was fitted to them."}, "values": {"host_band_gap_eV": 4.02, "stable_charges": [2, 1, 0, -1], "transition_levels": [{"charges": "+2/+1", "above_valence_band_eV": 1.38, "below_conduction_band_eV": 2.63}, {"charges": "+1/0", "above_valence_band_eV": 2.48, "below_conduction_band_eV": 1.54}, {"charges": "0/-1", "above_valence_band_eV": 3.53, "below_conduction_band_eV": 0.49}], "capture_of_a_carrier": {"charge_before": 0, "captures": "hole", "zero_phonon_line_eV": 2.48, "relaxation_energy_eV": 0.46, "mean_phonon_energy_meV": 76, "huang_rhys_factor": 6.0, "classical_barrier_to_nonradiative_capture_eV": 2.21, "emission_peak_if_radiative_eV": 2.02, "emission_width_at_300_K_eV": 0.46}}}}, "formation_energy_from_the_elements_in_mid_gap": {"about": "The guest comes from its element at 0 K, and any atom that it replaces returns to its own, so no compound limits their chemical potentials. The Fermi level is in the middle of HSE06's gap, and each method has its own lowest charge there. The elements have r²SCAN's structures and magnetic orders in each method, but for weak moments and moves worth under 0.05 eV, and any change that r²SCAN found in a larger supercell is added in each. Unless it's noted otherwise, the r²SCAN and rev-vdW-DF2 values are VASP's, shifted by our DFT code's difference from it on single points in r²SCAN. The HSE06 value comes from the same code and supercells as its levels, with no dispersion forces. The rev-vdW-DF2 value comes from single points in VASP on r²SCAN's structures and spins, at each charge within 0.5 eV of the lowest in r²SCAN. HSE06's and rev-vdW-DF2's formation energies haven't been checked against measurements. HSE06's value rests on elemental Co, and a hybrid is poorly suited to a magnetic metal.", "r²SCAN": {"program": "VASP, shifted towards our DFT code", "charge": 0, "energy_eV": 3.28}, "HSE06": {"program": "our DFT code", "charge": 0, "energy_eV": 3.05, "by_charge_with_fermi_level_at_valence_band_top_eV": {"+2": 0.74, "+1": 1.34, "0": 3.05, "−1": 5.75}}, "rev-vdW-DF2": {"program": "VASP, shifted towards our DFT code", "charge": 0, "energy_eV": 3.1}, "agreement": {"on_the_sign": "they agree", "spread_eV": 0.23, "spread_as_percent_of_the_mean_size": 7}}, "explaining_quantities": {"about": "These are for the first supercell, and the charges that came out stable, except those whose energy is only an estimate. Each functional relaxes from the last one's structure, and stops once it's predicted to gain under 8 meV more (16 in r²SCAN, after its first step), so distances may be a few hundredths of an Å off its own minimum, or still the last one's. One k-point can split bonds that should be equal, by as much as 6% for a soft centre in a narrow gap, and so a splitting of that size doesn't show a real distortion. A guest's move off its site may be false too. Orbitals are Kohn–Sham ones at the supercell's one k-point, which misses the band edges, and count from that functional's own valence-band top with no correction for the cell's charge, so they aren't transition levels. The nearest atoms needn't all be bonded.", "host_band_edges_on_r²SCAN's_structure_with_the_mean_potentials_aligned": {"r²SCAN": {"valence_band_top_eV": 0.0, "conduction_band_bottom_eV": 3.24}, "HSE06": {"valence_band_top_eV": -0.43, "conduction_band_bottom_eV": 3.37}}, "host_static_permittivity_in_r²SCAN_principal_values": [7.3, 8.0, 8.2], "r²SCAN": {"moments_and_shares": "within VASP's atomic spheres", "by_charge": {"+2": {"nearest_atoms_Å": {"B": [2.01, 2.01, 2.02, 2.02, 2.11, 2.11, 2.13, 2.13, 2.37], "C": [2.02, 2.17]}, "largest_move_of_a_host_atom_Å": 0.14, "the_cell's_moment_μB": 3, "moment_on_the_guest_μB": 1.96, "highest_filled_orbital": {"eV": -0.3, "percent_on_the_guest": 21}, "lowest_empty_orbital": {"eV": 0.95, "percent_on_the_guest": 71}}, "+1": {"nearest_atoms_Å": {"B": [2.01, 2.01, 2.03, 2.03, 2.06, 2.08, 2.08, 2.1, 2.1], "C": [2.08, 2.1]}, "largest_move_of_a_host_atom_Å": 0.14, "the_cell's_moment_μB": 2, "moment_on_the_guest_μB": 1.38, "highest_filled_orbital": {"eV": 0.41, "percent_on_the_guest": 66}, "lowest_empty_orbital": {"eV": 1.61, "percent_on_the_guest": 65}}, "0": {"no_atom_moved_in_this_functional": true, "nearest_atoms_Å": {"B": [1.95, 1.98, 1.98, 1.99, 2.0, 2.07, 2.07, 2.11, 2.11], "C": [2.03, 2.3]}, "largest_move_of_a_host_atom_Å": 0.34, "the_cell's_moment_μB": 1, "moment_on_the_guest_μB": 0.69, "highest_filled_orbital": {"eV": 0.98, "percent_on_the_guest": 69}, "lowest_empty_orbital": {"eV": 2.02, "percent_on_the_guest": 57}}, "-1": {"no_atom_moved_in_this_functional": true, "nearest_atoms_Å": {"B": [1.94, 1.99, 2.0, 2.0, 2.0, 2.05, 2.06, 2.11, 2.11], "C": [2.0, 2.34]}, "largest_move_of_a_host_atom_Å": 0.38, "the_cell's_moment_μB": 0, "highest_filled_orbital": {"eV": 1.57, "percent_on_the_guest": 55}, "lowest_empty_orbital": {"eV": 3.41, "percent_on_the_guest": 5}}}}, "HSE06": {"moments_and_shares": "Hirshfeld's and Voronoi's, in our DFT code", "by_charge": {"+2": {"nearest_atoms_Å": {"B": [2.01, 2.01, 2.03, 2.03, 2.12, 2.12, 2.14, 2.14, 2.42], "C": [2.02, 2.17]}, "largest_move_of_a_host_atom_Å": 0.18, "the_cell's_moment_μB": 3, "moment_on_the_guest_μB": 2.13, "highest_filled_orbital": {"eV": -0.48, "percent_on_the_guest": 4}, "lowest_empty_orbital": {"eV": 1.98, "percent_on_the_guest": 41}}, "+1": {"nearest_atoms_Å": {"B": [2.02, 2.02, 2.03, 2.03, 2.08, 2.08, 2.11, 2.11, 2.11], "C": [2.08, 2.11]}, "largest_move_of_a_host_atom_Å": 0.1, "the_cell's_moment_μB": 2, "moment_on_the_guest_μB": 1.51, "highest_filled_orbital": {"eV": 0.13, "percent_on_the_guest": 48}, "lowest_empty_orbital": {"eV": 2.79, "percent_on_the_guest": 36}}, "0": {"nearest_atoms_Å": {"B": [1.92, 1.97, 1.97, 2.0, 2.01, 2.08, 2.09, 2.11, 2.12], "C": [2.04, 2.28]}, "largest_move_of_a_host_atom_Å": 0.35, "the_cell's_moment_μB": 1, "moment_on_the_guest_μB": 0.8, "highest_filled_orbital": {"eV": 0.78, "percent_on_the_guest": 38}, "lowest_empty_orbital": {"eV": 3.23, "percent_on_the_guest": 32}}, "-1": {"nearest_atoms_Å": {"B": [1.9, 1.99, 1.99, 2.0, 2.0, 2.05, 2.05, 2.09, 2.09], "C": [2.02, 2.31]}, "largest_move_of_a_host_atom_Å": 0.4, "the_cell's_moment_μB": 0, "highest_filled_orbital": {"eV": 1.59, "percent_on_the_guest": 39}, "lowest_empty_orbital": {"eV": 4.0, "percent_on_the_guest": 1}}}}, "DD-RSH-CAM": {"moments_and_shares": "Hirshfeld's and Voronoi's, in our DFT code", "by_charge": {"+2": {"nearest_atoms_Å": {"B": [2.02, 2.02, 2.04, 2.04, 2.13, 2.13, 2.15, 2.15, 2.44], "C": [2.04, 2.18]}, "largest_move_of_a_host_atom_Å": 0.21, "the_cell's_moment_μB": 3, "moment_on_the_guest_μB": 2.41, "highest_filled_orbital": {"eV": -0.53, "percent_on_the_guest": 1}, "lowest_empty_orbital": {"eV": 2.98, "percent_on_the_guest": 32}}, "+1": {"nearest_atoms_Å": {"B": [2.02, 2.02, 2.03, 2.03, 2.11, 2.11, 2.12, 2.12, 2.15], "C": [2.08, 2.15]}, "largest_move_of_a_host_atom_Å": 0.11, "the_cell's_moment_μB": 2, "moment_on_the_guest_μB": 1.79, "highest_filled_orbital": {"eV": 0.24, "percent_on_the_guest": 43}, "lowest_empty_orbital": {"eV": 3.68, "percent_on_the_guest": 19}}, "0": {"nearest_atoms_Å": {"B": [1.95, 1.98, 1.98, 2.02, 2.02, 2.08, 2.09, 2.13, 2.13], "C": [2.02, 2.29]}, "largest_move_of_a_host_atom_Å": 0.35, "the_cell's_moment_μB": 1, "moment_on_the_guest_μB": 1.23, "highest_filled_orbital": {"eV": 1.08, "percent_on_the_guest": 29}, "lowest_empty_orbital": {"eV": 3.98, "percent_on_the_guest": 14}}, "-1": {"nearest_atoms_Å": {"B": [1.89, 1.99, 2.0, 2.0, 2.01, 2.05, 2.05, 2.08, 2.08], "C": [2.01, 2.29]}, "largest_move_of_a_host_atom_Å": 0.41, "the_cell's_moment_μB": 0, "highest_filled_orbital": {"eV": 1.56, "percent_on_the_guest": 38}, "lowest_empty_orbital": {"eV": 4.21, "percent_on_the_guest": 1}}}}}, "structure": {"host": {"relaxed_in": "r²SCAN", "relaxed_by": "our DFT code", "cell": {"a": 8.752, "b": 5.594, "c": 5.045, "beta": 118.81}, "sites": [["B", "2a", 0, 0, 0], ["B", "2a", 0.1853, 0, 0.6569], ["B", "2a", 0.3835, 0, 0.6313], ["B", "2a", 0.694, 0, 0.8085], ["B", "4b", 0.0249, 0.1624, 0.324], ["B", "4b", 0.1327, 0.2567, 0.1186], ["B", "4b", 0.251, 0.2543, 0.5142], ["B", "4b", 0.3567, 0.1609, 0.3041], ["C", "2a", 0.1965, 0, 0.9944], ["C", "2a", 0.5729, 0, 0.9234], ["C", "2a", 0.8176, 0, 0.701]], "starting_structure": "a calculated one from the Alexandria database"}, "defect_in_r²SCAN": {"supercell_vectors_Å": [[-4.862, 0.0, 8.841], [-8.752, -5.594, 0.0], [8.752, -5.594, 0.0]], "the_16_nearest_atoms_from_the_guest_by_charge_Å": {"+2": [["B", 1.78, -0.94, 0.05], ["B", 1.77, 0.95, 0.05], ["C", -1.05, 0.0, 1.73], ["B", 0.26, -2.01, -0.05], ["B", 0.26, 2.01, -0.05], ["B", -1.25, -1.43, 0.92], ["B", -1.25, 1.43, 0.92], ["B", -1.32, -1.41, -0.9], ["B", -1.31, 1.41, -0.9], ["C", -1.29, 0.0, -1.74], ["B", 0.03, 0.0, -2.37], ["B", 2.3, 0.0, -1.41], ["B", 2.31, 0.0, 1.55], ["B", -0.18, 0.0, 3.06], ["C", 1.41, 0.0, -2.72], ["B", -0.32, -2.83, 1.43]], "+1": [["B", 0.3, -1.98, 0.0], ["B", 0.3, 1.99, 0.0], ["B", 1.81, -0.92, 0.1], ["B", 1.81, 0.92, 0.1], ["B", 0.16, 0.0, -2.06], ["B", -1.29, -1.4, -0.83], ["B", -1.29, 1.4, -0.83], ["C", -1.0, 0.0, 1.82], ["C", -1.26, 0.0, -1.68], ["B", -1.2, -1.42, 0.99], ["B", -1.2, 1.42, 0.99], ["B", 2.38, 0.0, -1.37], ["B", 2.37, 0.0, 1.6], ["C", 1.47, 0.0, -2.66], ["B", -0.13, 0.0, 3.12], ["C", -0.37, -2.82, -1.36]], "0": [["B", 0.1, 0.0, -1.95], ["B", 0.25, -1.96, -0.11], ["B", 0.25, 1.96, -0.11], ["B", 1.78, -0.91, 0.0], ["B", 1.77, 0.92, 0.0], ["C", -1.06, 0.0, 1.73], ["B", -1.25, -1.4, 0.87], ["B", -1.25, 1.41, 0.87], ["B", -1.33, -1.34, -0.94], ["B", -1.33, 1.35, -0.94], ["C", -1.38, 0.0, -1.85], ["B", 2.34, 0.0, -1.48], ["B", 2.33, 0.0, 1.49], ["B", -0.18, 0.0, 3.02], ["C", 1.36, 0.0, -2.73], ["B", -0.33, -2.81, 1.36]], "-1": [["B", 0.09, 0.0, -1.94], ["B", 1.73, -0.98, -0.03], ["B", 1.74, 0.99, -0.03], ["B", 0.28, -1.97, -0.13], ["B", 0.28, 1.97, -0.13], ["C", -1.06, 0.0, 1.7], ["B", -1.25, -1.4, 0.84], ["B", -1.25, 1.41, 0.83], ["B", -1.32, -1.33, -0.96], ["B", -1.32, 1.34, -0.96], ["C", -1.39, 0.0, -1.88], ["B", 2.29, 0.0, 1.44], ["B", 2.3, 0.0, -1.5], ["B", -0.19, 0.0, 2.99], ["C", 1.34, 0.0, -2.76], ["B", -0.36, -2.82, 1.33]]}}}, "notes": {"on all the methods": ["Charges from +4 to −1 were calculated, in a supercell of 120 atoms whose images lie 10.1 Å apart. There, at one mean-value k-point, away from Γ, VASP relaxed 96 defect structures with PBEsol, and then, with r²SCAN, the best at each charge that the defect held. A relaxation stops, often at its first step in the second functional, once it is predicted to gain under 4 meV more in the first or 8 meV in the second (16 after its first step), and that gain is counted. One that runs out of steps may have up to 50 meV left. The size correction (after Kumagai and Oba) uses a static permittivity of 7.3 to 8.2 by axis. Of the structures in PBEsol, 48 began from random places, at charges of +2, +1, 0 and −1. Where PBEsol left other forms near the best there, the lowest few were relaxed in r²SCAN too. That stage found no clearly lower state that is counted.", "Only its likeliest places and some random ones were calculated, so a lower one may have been missed.", "A guest that takes a host atom's site, and leaves that atom between the others, can count as this defect too, but the search often misses such forms. The values aren't compared with those of the two as separate defects, which may cost less.", "Only the nearest neighbours are listed, so longer bonds may be left out.", "Every value leaves out spin–orbit coupling, which in r²SCAN hardly changes the host's gap.", "The host was relaxed with its symmetry kept. On a coarser k-mesh that both codes took, VASP's gap with the supercell's PAW files differs from our DFT code's in HSE06 by −0.003 eV (−0.1%), and in DD-RSH-CAM by −0.001 eV (+0.0%).", "DD-RSH-CAM's share of exact exchange comes from the electronic permittivity in r²SCAN, and wasn't made self-consistent. Fitted to the screening in the random-phase approximation on r²SCAN's bands, its inverse range is 1.51 Å⁻¹.", "The search can still miss a lower structure. In 91 settled defects of a random sample, twelve further random starting structures at each charge that they held lowered the least energy at some Fermi level by over 0.1 eV in 11, in r²SCAN's first supercell. The median of those falls was 0.4 eV (17% of the gap), and the largest 1.9 eV. Counting unstable charges too, 27 of 424 states fell by over 0.1 eV. This record's values include no such further random structures.", "To scale any error here, 0.1 eV is 2.6% of this crystal's gap in HSE06. The tests and other runs of ours that the methods' notes cite mostly used earlier builds of the programs."], "on r²SCAN": ["Aligned by the mean electrostatic potential, HSE06's valence-band top lies 0.43 eV below r²SCAN's, and its conduction-band bottom 0.13 eV above r²SCAN's, whose gap is 3.24 eV with the supercell's settings. Unless it is said below, a deep level stays put while those edges move, so its depth changes by that edge's shift.", "With r²SCAN, VASP also relaxed the states that are stable or nearly so in a larger supercell, of 315 atoms whose images lie 13.3 Å apart, and corrected them likewise. That changed their energies by −0.06 eV at +2, −0.05 eV at +1, −0.04 eV at 0 and −0.06 eV at −1. The results include those changes, while the structures and the relaxation that follows a capture are the first cell's. Any other charge takes the change of the nearest one that was repeated. Counting from the valence-band top, the first cell alone gave (+2/+1) at 0.51 eV; (+1/0) at 1.57 eV; (0/−1) at 2.47 eV.", "At a charge of +2, with three unpaired electrons and 71% of the atoms' spin on one Co, it has 9 B at 2.01 to 2.37 Å and 2 C at 2.02 to 2.17 Å. At a charge of +1, with two unpaired electrons and 72% of the atoms' spin on one Co, it has 9 B at 2.01 to 2.10 Å and 2 C at 2.08 to 2.10 Å. At a charge of 0, with one unpaired electron and 67% of the atoms' spin on one Co, it has 9 B at 1.95 to 2.11 Å and 2 C at 2.03 to 2.30 Å. At a charge of −1, it has 9 B at 1.94 to 2.11 Å and 2 C at 2.00 to 2.34 Å.", "From its element at 0 K, whatever else that would form, it costs 0.45 eV less.", "Of that relaxation, 0.04 eV is the correction for the cell's size, mostly for the ions' polarisation beyond it. The motion and its forces are only those within the cell. By the forces that set off that motion, the phonons' mean energy is 73 meV, and so the Huang–Rhys factor is 4.6. That makes the band 0.37 eV wide at half its height in the cold, and 0.39 eV at 300 K. The two states' parabolas cross 2.6 eV up, which is the classical barrier to capture without light. Any error in HSE06's gap passes into these energies. Stiff modes rule the phonons' mean energy, so the Huang–Rhys factor is a lower bound. This isn't the light of a transition within Co's own d or f shells, which wasn't calculated. In our tests of an earlier version of this method in GaN, emission peaks were 0.15 to 0.9 eV too low, or 4 to 26% of its gap.", "Where Co has a partly filled d or f shell, its levels are less sure, since r²SCAN misplaces such a shell.", "These numbers aren't settled, and are only for information. With the Fermi level at the valence-band top, the formation energy came out at 2.50 eV at a charge of +3.", "HSE06 often makes so wide a gap too narrow, by a few tenths of an eV or, in the widest, by over 2 eV, so levels may lie further from one edge or both than is given, and one just inside the true gap may be missed. The edges' error also passes into the formation energies of charged states, and of those with a shallow or localised carrier.", "The chemical potentials rest on energies at 0 K in r²SCAN, by our DFT code, of the elements, the host and any competing phases, each relaxed within its symmetry and searched for lower magnetic states in small cells. Those phases were picked from lists of known and predicted crystals by earlier calculations and learned potentials' estimates, so one may have been missed. Unmeasured cells that seem to be only the host with a little of the guest weren't counted."], "on HSE06": ["Our DFT code then relaxed the perfect cell and five of the defect's structures in HSE06, on the same lattice. The perfect cell's atoms hardly moved. The valence-band top and the gap of 3.81 eV are HSE06's by our DFT code for the crystal's own cell, whose atoms were relaxed likewise, but on a k-mesh and with its symmetry kept. That widened the gap by 0.01 eV.", "At each structure's end our DFT code searched for a lower electronic state, with the net spin free. The atoms were held in that search, so it can miss a state that is lower only once they have moved. For the states that count it found none more than 0.03 eV lower.", "With r²SCAN, VASP also relaxed the states that are stable or nearly so in a larger supercell, of 315 atoms whose images lie 13.3 Å apart, and corrected them likewise. That changed their energies by −0.06 eV at +2, −0.05 eV at +1, −0.04 eV at 0 and −0.06 eV at −1. HSE06 wasn't run in that cell, and its energies at those charges are given the same changes. Any other charge takes the change of the nearest one that was repeated.", "As the Fermi level rises through the gap, the defect's charge goes from +2 to +1, then 0, then −1. (+2/+1) lies 0.60 eV above the valence-band top and 3.21 eV below the conduction-band bottom. (+1/0) lies 1.71 eV above the valence-band top and 2.10 eV below the conduction-band bottom. (0/−1) lies 2.71 eV above the valence-band top and 1.10 eV below the conduction-band bottom.", "Counting from the valence-band top, the study from r²SCAN's energies, in HSE06's gap of 3.80 eV on r²SCAN's structure, has (+2/+1) at 0.52 eV; (+1/0) at 1.58 eV; (0/−1) at 2.45 eV.", "At a charge of +2, with three unpaired electrons and 71% of the atoms' spin on one Co, it has 9 B at 2.01 to 2.42 Å and 2 C at 2.02 to 2.17 Å. At a charge of +1, with two unpaired electrons and 74% of the atoms' spin on one Co, it has 9 B at 2.02 to 2.11 Å and 2 C at 2.08 to 2.11 Å. At a charge of 0, with one unpaired electron and 70% of the atoms' spin on one Co, it has 9 B at 1.92 to 2.12 Å and 2 C at 2.04 to 2.28 Å. At a charge of −1, it has 9 B at 1.90 to 2.09 Å and 2 C at 2.02 to 2.31 Å.", "The defect's own relaxation in HSE06 gained 0.03 eV at +3, 0.02 eV at +2, 0.02 eV at +1, 0.01 eV at 0 and 0.02 eV at −1.", "At a charge of +1 the defect can capture an electron from the conduction-band bottom, which frees 2.10 eV. The atoms then move, by 1.3 amu^½ Å in mass-weighted distance, and give 0.40 eV to phonons, so the emission peaks at 1.70 eV. Of that relaxation, 0.04 eV is the correction for the cell's size, mostly for the ions' polarisation beyond it. The motion and its forces are only those within the cell. By the forces that set off that motion, the phonons' mean energy is 69 meV, and so the Huang–Rhys factor is 5.7. That makes the band 0.39 eV wide at half its height in the cold, and 0.42 eV at 300 K. The two states' parabolas cross 1.8 eV up, which is the classical barrier to capture without light. Any error in HSE06's gap passes into these energies. Stiff modes rule the phonons' mean energy, so the Huang–Rhys factor is a lower bound. This isn't the light of a transition within Co's own d or f shells, which wasn't calculated. This hybrid's light, as it's calculated here, wasn't checked against measurement.", "Where Co has a partly filled d or f shell, its levels are less sure, since its starting structures and spins come from semilocal functionals, and a hybrid too can misplace such a shell.", "HSE06 often makes so wide a gap too narrow, by a few tenths of an eV or, in the widest, by over 2 eV, so levels may lie further from one edge or both than is given, and one just inside the true gap may be missed."], "on DD-RSH-CAM": ["Our DFT code then relaxed the perfect cell and five of the defect's structures in DD-RSH-CAM, on the same lattice. The perfect cell's atoms hardly moved. The valence-band top and the gap of 4.02 eV are DD-RSH-CAM's by our DFT code for the crystal's own cell, whose atoms were relaxed likewise, but on a k-mesh and with its symmetry kept. That narrowed the gap by 0.01 eV. DD-RSH-CAM's share of exact exchange falls from 100% at short range to 15% at long range, which is the inverse of the crystal's electronic permittivity, and is half way between at 0.3 Å.", "At each structure's end our DFT code searched for a lower electronic state, with the net spin free. The atoms were held in that search, so it can miss a state that is lower only once they have moved. For the states that count it found none more than 0.03 eV lower.", "With r²SCAN, VASP also relaxed the states that are stable or nearly so in a larger supercell, of 315 atoms whose images lie 13.3 Å apart, and corrected them likewise. That changed their energies by −0.06 eV at +2, −0.05 eV at +1, −0.04 eV at 0 and −0.06 eV at −1. DD-RSH-CAM wasn't run in that cell, and its energies at those charges are given the same changes. Any other charge takes the change of the nearest one that was repeated.", "As the Fermi level rises through the gap, the defect's charge goes from +2 to +1, then 0, then −1. (+2/+1) lies 1.38 eV above the valence-band top and 2.63 eV below the conduction-band bottom. (+1/0) lies 2.48 eV above the valence-band top and 1.54 eV below the conduction-band bottom. (0/−1) lies 3.53 eV above the valence-band top and 0.49 eV below the conduction-band bottom.", "Counting from the valence-band top, the study from r²SCAN's energies, in HSE06's gap of 3.8 eV, has (+2/+1) at 0.52 eV; (+1/0) at 1.58 eV; (0/−1) at 2.45 eV.", "At a charge of +2, with three unpaired electrons and 80% of the atoms' spin on one Co, it has 9 B at 2.02 to 2.44 Å and 2 C at 2.04 to 2.18 Å. At a charge of +1, with two unpaired electrons and 83% of the atoms' spin on one Co, it has 9 B at 2.02 to 2.15 Å and 2 C at 2.08 to 2.15 Å. At a charge of 0, with one unpaired electron and 72% of the atoms' spin on one Co, it has 9 B at 1.95 to 2.13 Å and 2 C at 2.02 to 2.29 Å.", "In DD-RSH-CAM some of the charge is in a band at a charge of +3, so that state is left out.", "The defect's own relaxation in DD-RSH-CAM gained 0.06 eV at +2, 0.07 eV at +1, 0.03 eV at 0 and 0.03 eV at −1.", "At a charge of 0 the defect can capture a hole from the valence-band top, which frees 2.48 eV. The atoms then move, by 1.3 amu^½ Å in mass-weighted distance, and give 0.46 eV to phonons, so the emission peaks at 2.02 eV. Of that relaxation, 0.06 eV is the correction for the cell's size, mostly for the ions' polarisation beyond it. The motion and its forces are only those within the cell. By the forces that set off that motion, the phonons' mean energy is 76 meV, and so the Huang–Rhys factor is 6.0. That makes the band 0.44 eV wide at half its height in the cold, and 0.46 eV at 300 K. The two states' parabolas cross 2.2 eV up, which is the classical barrier to capture without light. Any error in DD-RSH-CAM's gap passes into these energies. Stiff modes rule the phonons' mean energy, so the Huang–Rhys factor is a lower bound. This isn't the light of a transition within Co's own d or f shells, which wasn't calculated. This hybrid's light, as it's calculated here, wasn't checked against measurement.", "Where Co has a partly filled d or f shell, its levels are less sure, since its starting structures and spins come from semilocal functionals, and a hybrid too can misplace such a shell."]}, "run_times": ["HSE06 single point, with a search for lower states, in our DFT code, 2 runs (120 to 121 atoms): 14 to 17 s each on one H200.", "HSE06 relaxation, with a search for lower states, in our DFT code, 6 runs (120 to 121 atoms): 9 to 24 s each on one H200.", "HSE06 band edges of the host in our DFT code (15 atoms): 17 s on 16 vCPUs (AMD EPYC).", "HSE06 relaxation of the host's own cell in our DFT code (15 atoms): 28 s on 8 vCPUs (AMD EPYC).", "HSE06 band edges of the host in our DFT code (15 atoms): 174 s on 8 vCPUs (Intel Xeon).", "DD-RSH-CAM single point, with a search for lower states, in our DFT code, 2 runs (120 to 121 atoms): 22 to 24 s each on one H200.", "DD-RSH-CAM relaxation, with a search for lower states, in our DFT code, 6 runs (120 to 121 atoms): 11 to 40 s each on one H200.", "DD-RSH-CAM band edges of the host in our DFT code (15 atoms): 22 s on 16 vCPUs (AMD EPYC).", "DD-RSH-CAM relaxation of the host's own cell in our DFT code (15 atoms): 44 s on 8 vCPUs (AMD EPYC).", "DD-RSH-CAM band edges of the host in our DFT code (15 atoms): 63 s on 8 vCPUs (AMD EPYC).", "HSE06 single point of a reference in our DFT code (2 atoms): 239 s on 8 vCPUs (AMD EPYC).", "r²SCAN single point, with a search for lower states, in our DFT code, 5 runs (120 to 121 atoms): 39 to 128 s each on 8 vCPUs (AMD EPYC, Intel Xeon).", "r²SCAN single point of a reference in our DFT code (2 atoms): 28 s on 8 vCPUs (AMD EPYC).", "G₀W₀ of the host in our DFT code (15 atoms): 28 s on 16 vCPUs (Intel Xeon).", "G₀W₀ of a doped supercell in our DFT code (121 atoms): 57 s on 16 vCPUs (Intel Xeon)."]}